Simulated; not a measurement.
{"subject": "Diffusion of one W adatom on Re(0001)", "series": ["Adatoms on Re(0001), in which the adatom changes", "W adatoms on metals' close-packed faces, in which the substrate's metal changes"], "substrate": "The cell has Re₆₄ and one adatom, in 11.01 × 11.01 Å at 60°, and is 22.2 Å high. It was cut from the hcp crystal (a = 2.752 Å in r²SCAN+rVV10, and r²SCAN+rVV10's c/a of 1.618), with close-packed rows along x, and its lowest 32 atoms are held. The clean slab was relaxed in each semilocal method, also from one random shake, which found nothing lower by over 0.02 eV. No other reconstruction was tried, whatever the real face does.", "method": {"r²SCAN+rVV10": "Plane-wave PAW in the DFT code, with a cutoff of 450 eV (the middle of a smooth one), 3 × 3 k-points centred on Γ, Gaussian smearing of 0.15 eV extrapolated to zero, and a dipole correction. Sites and saddles were run without spin, unless a test of each found a lower magnetic state. Each site and saddle is converged to 0.03 eV/Å on DFT's own forces, and each saddle's DFT curvature along its path is negative or nearly zero, unless a doubt says otherwise. Forces had an SCF tolerance of 1e-6 eV an atom, which is looser than the default. Each energy had the default, and the program's search for lower electronic states.", "PBEsol": "Converged in the same way at its own lattice constant (-0.0%), with a cutoff of 420 eV. Its points began at r²SCAN+rVV10's, and it had no search of its own for other sites or paths.", "RPBE": "Converged in the same way at its own lattice constant (+1.2%), with a cutoff of 420 eV. Its points began at r²SCAN+rVV10's, and it had no search of its own for other sites or paths.", "search": "The learned potential PET-MAD-S v1.6.0, corrected to this case's 13 r²SCAN+rVV10 points, proposed the structures. From 6 unlike places it found 2 sites and traced 2 paths between sites, and 4 exchanges with one surface atom, of which DFT followed the lowest if it came within about 0.6 eV of the hops. Every energy here is DFT's, but which sites a saddle joins, and the stability of each point in other directions, rest on that corrected potential. An exchange that DFT didn't follow can still end far below the adatom's lowest site.", "left_out": "The energies have no zero-point or thermal part, and no spin–orbit coupling. The cell is neutral, and the surface has no defects but those named."}, "known_errors": ["Against 87 measured barriers on flat faces, mostly of metals, r²SCAN+rVV10's median error is 26% (0.08 eV), more often too high than too low, which misses our mark of 20%. Between cases that share an adatom or a substrate and differ by over 0.1 eV, it has the right order in 169 of 186 pairs, with a mean error of 47% of the mean difference. The measurements have errors too, and those of different laboratories sometimes differ severalfold. On the 67 that all three have, the median errors are 25% in r²SCAN+rVV10, 26% in PBEsol and 19% in RPBE.", "Against 26 measured adsorption energies of metal atoms, nearly all on metals, r²SCAN+rVV10's median error is 26% (0.53 eV; always guessing the measured median gives 15%), and it binds too strongly in 21. That misses our mark of 10%.", "A harder search from other starts, begun on another potential, was made for 24 random cases of this sort. It changed none of 31 barriers by over 0.03 eV, and 2 more had a value in only one of the searches. Rearranged structures are only met by chance, and it met one over 0.1 eV below the usual search's lowest in 1 of those cases. In one its lowest site was 1.6 eV (20%) higher.", "In 15 random cases on flat metals, two more layers with a finer k-mesh and more vacuum changed barriers by a mean of 0.01 eV (2% of their mean size) and at most 0.03 eV, and adsorption energies by a mean of 0.04 eV (1% or less of their mean size) and at most 0.14 eV. In 1 case the larger cell gave no barrier. In one more the two cells' lowest sites were unlike structures, 2.8 eV apart.", "In 11 random cases on flat metals, a wider cell changed barriers by a mean of 0.01 eV (3% of their mean size) and at most 0.07 eV, and adsorption energies by a mean of 0.04 eV (1% of their mean size) and at most 0.11 eV. In one more the two cells' lowest sites were unlike structures, 1.1 eV apart."], "meanings": "An adsorption energy is from the clean slab and the free atom, and is negative where the atom binds. A barrier for hopping is the highest saddle on the lowest route that was found from the adatom's lowest site to a copy of it, less that site's energy. A structure counts as rearranged, and not as a site, if an atom of the slab has left its place, or if the adatom lies over 2 Å below where it would touch the slab from above (by covalent radii).", "energies_eV": {"barrier for hopping, in the easiest direction": {"r²SCAN+rVV10": 0.355, "PBEsol": 0.378, "RPBE": 0.366}, "adsorption energy": {"r²SCAN+rVV10": -6.454, "PBEsol": -7.239, "RPBE": -5.949}}, "agreement_between_methods": ["The barrier for hopping spans 0.023 eV among these 3 methods, or 6% of their mean size.", "The adsorption energy spans 1.290 eV among these 3 methods, or 20% of their mean size.", "They agree on the sign of each energy that more than one of them gives."], "rates_per_second": {"about": "At 25, 100, 250 and 400 °C, for crossing one copy of that saddle from the site that its barrier counts from, by transition-state theory with no tunnelling or recrossing. Every method takes r²SCAN+rVV10's prefactors, which treat the adatom alone, on a held slab, as a quantum harmonic oscillator. The prefactors haven't been checked against measurements, and an error of 0.1 eV in a barrier changes a rate 49-fold at 25 °C and 5.6-fold at 400 °C.", "hopping, in the easiest direction": {"prefactor": "2.1e12, 2.1e12, 2.1e12, 2.1e12 (from vibrations of 2.8, 2.8 and 6.1 THz at the site, and 4.0 and 5.9 THz across the saddle)", "r²SCAN+rVV10": "2.1e6, 3.4e7, 8.0e8, 4.6e9", "PBEsol": "8.6e5, 1.7e7, 4.8e8, 3.1e9", "RPBE": "1.4e6, 2.4e7, 6.3e8, 3.8e9", "fastest_over_slowest": "2.4, 2, 1.7, 1.5"}}, "routes_in_r²SCAN+rVV10": {"barrier for hopping, in the easiest direction": "Routes of this height span the whole plane. On the corrected potential one of them has 2 moves, of 1.6 and 1.6 Å, and advances by (-1.4, 2.4) Å."}, "sites_and_saddles_in_r²SCAN+rVV10": {"lowest site": {"place": "an hcp hollow (above an atom of the second layer)", "nearest_neighbours_A": "3 Re at 2.42", "height_over_the_clean_slab's_outermost_atom_A": 1.86, "most_displaced_atom_of_the_slab": "Re, by 0.12 Å", "adatom's_Bader_charge_e": 0.21, "adatom's_Hirshfeld_moment_muB": 0.0, "change_in_the_work_function_eV": -0.63, "atoms_around_the_adatom_A": "W 0.00 0.00 0.00; Re 1.43 -0.83 -1.77; Re 0.00 1.66 -1.77; Re -1.43 -0.83 -1.77; Re 0.00 -3.16 -1.86; Re 2.74 1.58 -1.86; Re -2.74 1.58 -1.86; Re 0.00 0.00 -3.89"}, "saddle of the hop": {"energy_over_the_lowest_site_eV": 0.355, "place": "a bridge", "nearest_neighbours_A": "2 Re at 2.35, 1 Re at 2.78", "height_over_the_clean_slab's_outermost_atom_A": 1.81, "most_displaced_atom_of_the_slab": "Re, by 0.17 Å", "adatom's_Bader_charge_e": 0.14, "adatom's_Hirshfeld_moment_muB": 0.0, "change_in_the_work_function_eV": -0.64, "adatom's_rough_share_of_the_motion_along_the_path": 0.91, "atoms_around_the_adatom_A": "W 0.00 0.00 0.00; Re -1.54 0.10 -1.77; Re 1.54 0.10 -1.77; Re 0.00 -2.24 -1.66; Re 0.00 2.42 -1.71; Re 0.00 0.88 -3.85; Re 2.76 -2.34 -1.81; Re -2.76 -2.34 -1.81; Re 2.76 2.48 -1.81; Re -2.76 2.48 -1.81"}, "other site 1": {"energy_over_the_lowest_site_eV": 0.213, "place": "an fcc hollow (above no atom of the second layer)", "nearest_neighbours_A": "3 Re at 2.43", "height_over_the_clean_slab's_outermost_atom_A": 1.87, "most_displaced_atom_of_the_slab": "Re, by 0.12 Å", "adatom's_Bader_charge_e": 0.16, "adatom's_Hirshfeld_moment_muB": 0.0, "change_in_the_work_function_eV": -0.68, "atoms_around_the_adatom_A": "W 0.00 0.00 0.00; Re 1.44 0.83 -1.77; Re -1.44 0.83 -1.77; Re 0.00 -1.66 -1.77; Re 0.00 3.19 -1.86; Re 2.76 -1.60 -1.86; Re -2.76 -1.60 -1.86"}}, "clean_surface": {"work_function_eV": {"r²SCAN+rVV10": 5.11, "PBEsol": 5.07, "RPBE": 4.8}, "top_layer's_d_band_centre_from_the_Fermi_level_eV": {"r²SCAN+rVV10": {"Re": -0.39}}}, "free_atom": {"moment_muB": {"r²SCAN+rVV10": 6.0, "PBEsol": 6.0, "RPBE": 6.0}, "note": "Each is that method's lowest state, while the real atom has 4 unpaired electrons (by ASE's table)."}, "run_times": ["r²SCAN+rVV10 relaxation of a bulk metal in the DFT code (2 atoms): 15 s on 8 vCPUs (AMD EPYC).", "r²SCAN+rVV10 relaxation of a clean slab (64 atoms): 492 s on 16 vCPUs (AMD EPYC).", "search for sites and paths on the learned potential PET-MAD-S v1.6.0 (65 atoms): 200 s on 8 vCPUs (AMD EPYC).", "r²SCAN+rVV10 single points that steer the search in the DFT code, 2 runs (65 atoms): 129 to 133 s each on 16 vCPUs (AMD EPYC).", "search for sites and paths on the learned potential PET-MAD-S v1.6.0, corrected to the DFT points so far, 5 runs (65 atoms): 67 to 192 s each on 8 vCPUs (AMD EPYC, Intel Xeon).", "r²SCAN+rVV10 points that settle a minimum, and its search for lower states, in the DFT code, 2 runs (65 atoms): 341 s each on 16 vCPUs (AMD EPYC).", "r²SCAN+rVV10 points that settle a saddle, and its search for lower states, in the DFT code (65 atoms): 387 s on 16 vCPUs (AMD EPYC).", "r²SCAN+rVV10 single point of a clean slab, with the search for lower states, in the DFT code (64 atoms): 367 s on 16 vCPUs (AMD EPYC).", "r²SCAN+rVV10 states of a free atom in the DFT code (1 atoms): 31 s on 8 vCPUs (AMD EPYC).", "r²SCAN+rVV10 single points for the adatom's vibrations in the DFT code, 2 runs (65 atoms): 146 to 157 s each on 16 vCPUs (AMD EPYC).", "PBEsol relaxation of a bulk metal in the DFT code (2 atoms): 9 s on 8 vCPUs (AMD EPYC).", "PBEsol relaxation of a clean slab, 2 runs (64 atoms): 19 to 189 s each on 16 vCPUs (AMD EPYC).", "PBEsol single point of a clean slab, with the search for lower states, in the DFT code (64 atoms): 184 s on 16 vCPUs (AMD EPYC).", "PBEsol states of a free atom in the DFT code (1 atoms): 13 s on 8 vCPUs (AMD EPYC).", "PBEsol points that settle a minimum, and its search for lower states, in the DFT code, 2 runs (65 atoms): 152 to 163 s each on 16 vCPUs (AMD EPYC).", "PBEsol points that settle a saddle, and its search for lower states, in the DFT code (65 atoms): 194 s on 16 vCPUs (AMD EPYC).", "RPBE relaxation of a bulk metal in the DFT code (2 atoms): 8 s on 8 vCPUs (AMD EPYC).", "RPBE relaxation of a clean slab, 2 runs (64 atoms): 14 to 177 s each on 16 vCPUs (AMD EPYC).", "RPBE single point of a clean slab, with the search for lower states, in the DFT code (64 atoms): 188 s on 16 vCPUs (AMD EPYC).", "RPBE states of a free atom in the DFT code (1 atoms): 13 s on 8 vCPUs (AMD EPYC).", "RPBE points that settle a minimum, and its search for lower states, in the DFT code, 2 runs (65 atoms): 180 to 196 s each on 16 vCPUs (AMD EPYC).", "RPBE points that settle a saddle, and its search for lower states, in the DFT code (65 atoms): 204 s on 16 vCPUs (AMD EPYC)."]}